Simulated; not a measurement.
{"formula": "PtCu3", "space_group": "Pm-3m", "property": "relaxed structure and ground state", "method": {"name": "B3LYP", "program": "dft", "in_general": "The crystal is relaxed with density functional theory in a plane-wave PAW code, using B3LYP, a hybrid functional that was fitted to molecules, with a fifth of exact exchange, with spin. DFT starts from a learned potential's guess (PET-MAD or PET-OMat) where that lies near the starting structure, and from the starting structure too where the guess goes far. A few collinear magnetic orders are tried wherever a moment survives, and the relaxation keeps the starting symmetry unless such an order lowers it. All this is at 0 K, for perfectly ordered crystals, without zero-point energy, spin–orbit coupling, a Hubbard U or long-range dispersion forces. Here r²SCAN relaxes each crystal first and searches its magnetic orders. B3LYP then relaxes it again on a coarser k-mesh, and its energy is corrected to the usual mesh by the change that r²SCAN shows between the two. In HSE06, where we tested it, that leaves an error of about 2 meV per atom in an insulator, and up to 20 in a metal. Where both functionals give a crystal no moments and a gap of over 0.15 eV, and r²SCAN shows that the coarser mesh displaces its structure, that is corrected in the same way."}, "notes": ["B3LYP began from r²SCAN's result, and ran on a coarser k-mesh. Its energy is corrected to the usual mesh by the change that r²SCAN shows between the two, which in a metal leaves it uncertain by 5 to 20 meV per atom."], "structure": {"cell": {"a": 3.778}, "sites": [["Pt", "1a", 0, 0, 0], ["Cu", "3c", 0, 0.5, 0.5]], "relaxed_in": "B3LYP", "starting_structure": "a calculated one from the Materials Project", "before_relaxation": {"space_group": "Pm-3m", "cell": {"a": 3.683}, "sites": [["Pt", "1a", 0, 0, 0], ["Cu", "3c", 0, 0.5, 0.5]]}}, "values": {"volume_Å3_per_atom": 13.49, "density_g_per_cm3": 11.87, "formation_energy_eV_per_atom": -0.197, "band_gap_eV": 0.0, "magnetic_order": "none"}, "notes_on_the_results": {"notes": ["Relaxed PtCu₃: space group Pm-3m, 4 atoms in the primitive cell, 13.49 Å³ per atom, 11.87 g/cm³", "Neighbours: Pt has 12 Cu at 2.67 Å [cuboctahedron]. Cu has 4 Pt at 2.67 Å and 8 Cu at 2.67 Å [cuboctahedron]. The shortest Pt–Pt distance is 3.78 Å.", "Formation energy: −0.197 eV per atom, from fcc Pt (space group Fm-3m, ferromagnetic in the lowest state that our search found in B3LYP, unlike the real metal) and fcc Cu (space group Fm-3m).", "Magnetism: no moments. No lower state with moments came from a search in r²SCAN, or from a start with high spins in B3LYP.", "r²SCAN had relaxed the crystal to 12.50 Å³ per atom.", "Band gap (B3LYP): none, so it is a metal."]}, "run_times": {"this_calculation": ["r²SCAN single point, 6 runs (4 atoms): from 3 s (686 k-points, spin-polarised, light settings) to 16 s (256 k-points, spin-polarised) on 4 vCPUs, summing to 40 s.", "r²SCAN relaxation, 2 runs (4 atoms): 4 s (686 k-points, 4 steps) and 18 s (4,394 k-points, 2 steps) on 4 vCPUs (Intel Xeon).", "B3LYP single point, 3 runs (4 atoms, 500 k-points): from 75 s to 3.0 min (spin-polarised) on 16 vCPUs, summing to 5.7 min.", "B3LYP relaxation (4 atoms, 500 k-points, 5 steps): 2.1 min on 16 vCPUs (Intel Xeon).", "Together these used 2.1 vCPU-hours."]}}